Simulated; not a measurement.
{"formula": "Ba3ZnSb2O9", "space_group": "P6_3/mmc", "property": "vacancy", "of": {"defect": "O vacancy", "site": ["O", "12k", 0.1693, 0.3386, 0.5841], "charge": 0}, "method": {"name": "r²SCAN supercell, relaxed in a fixed cell", "program": "dft", "known_error": "In 25 pure metals the vacancy's energy was 0.3 eV from the measured one on average and up to 1.1 eV off, and O's in twelve oxides 0.8 eV and up to 1.9; no alloy or metallic compound was checked, and of magnetic compounds only two oxides, whose O vacancies were 0.3 and 0.9 eV too high."}, "notes": ["It is in a supercell of 90 atoms that repeats every 10.2 Å.", "In the compound the chemical potential of O is at most its element's, and wherever it is lower, the vacancy costs less by as much.", "Only the neutral defect was calculated, though in a crystal with a gap a charged one may cost less.", "An element's sites are numbered in the order in which the structure lists them.", "The values leave out spin–orbit coupling.", "The remaining notes are on the crystal's structure and ground state.", "The gap in r²SCAN is typically 20 to 30% too narrow, by our tests."], "values": {"formation_energy_with_its_atom_put_in_its_element_eV": 3.32, "the_same_with_no_atom_moved_eV": 4.3, "element_as": "O₂ molecules", "change_of_net_moment_muB": 0.0}, "structure": {"cell": {"a": 5.865, "c": 14.493}, "sites": [["Ba", "2b", 0, 0, 0.25], ["Ba", "4f", "1/3", "2/3", 0.088], ["Zn", "2a", 0, 0, 0], ["Sb", "4f", "1/3", "2/3", 0.6516], ["O", "6h", 0.5185, 0.037, 0.25], ["O", "12k", 0.1693, 0.3386, 0.5841]], "relaxed_in": "r²SCAN", "starting_structure": "a measured one from the Crystallography Open Database"}, "ground_state": {"method": "r²SCAN", "program": "dft", "energy_above_hull_meV_per_atom": 0, "magnetic_order": "none"}, "notes_on_the_results": {"notes": ["Of the sites that DFT relaxed, the cheapest is O2.", "Relaxing moves the nearest atoms: 1 Sb by 0.20 Å inwards; 1 Zn by 0.13 Å outwards.", "The crystal's gap in r²SCAN is 3.08 eV, and the vacancy leaves 2.0 electrons in it, about 1.0 eV above the valence band.", "A learned potential (PET-OMat) gave DFT its first guess, and found no other low minimum by pushing the atoms around this vacancy. A further site was relaxed only with that potential, which puts O1 higher, though it can misrank them."]}, "run_times": {"this_property": ["The learned potential PET-OMat, relaxations of a supercell with a vacancy (89 atoms, 2 defect positions): 67 s on 16 vCPUs (AMD EPYC).", "r²SCAN relaxation in a fixed cell, 2 runs (2×2×2 k-mesh): 35 s (90 atoms, 5 steps) and 49 s (89 atoms, 9 steps) on 16 vCPUs (AMD EPYC).", "r²SCAN single point, 4 runs (89 atoms): from 25 s (2×2×2 k-mesh) to 50 s (18 k-points) on 16 vCPUs (AMD EPYC), summing to 2.6 min.", "r²SCAN single point, 2 runs (30 atoms): 16 s (24 k-points) and 21 s (54 k-points) on 4 vCPUs (AMD EPYC).", "Together these used 84 vCPU-minutes.", "Its runs, timed or not, include those on the perfect crystal, but not any shared ones behind its element's energy."]}}